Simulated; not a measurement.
{"formula": "Er2ZnS4", "space_group": "Pnma", "property": "Bader charges", "method": {"name": "r²SCAN, with Bader's analysis of the density", "program": "our DFT code", "known_error": "In our tests on ten compounds of lanthanides with 4f in the core, our DFT code's charge on the lanthanide was 0.03 to 0.08 e higher than VASP's, and no other element's differed by more."}, "notes": ["A Bader charge is not an oxidation state: in a salt it's usually smaller, and in an alloy it also counts how the atoms share the space.", "Our own script averages the atoms' charges, and gives any maximum of the density on a bond between two like atoms of a non-metal or metalloid to those atoms.", "The remaining notes are on the crystal's structure and ground state.", "Er is calculated as trivalent, with its 4f electrons held in the core, so their moment and levels are left out. Its PAW file is pslibrary's, regenerated with an added f projector that was set by agreement with VASP.", "The gap in r²SCAN is usually too narrow, but the 4f levels that are left out, above all Pr's and Tb's, can really lie inside a wide gap, and make the real one narrower still."], "caution": "The crystal's structure or ground state is in some doubt; see the notes after the results.", "structure": {"cell": {"a": 13.372, "b": 7.791, "c": 6.27}, "sites": [["Er", "4a", 0, 0, 0], ["Er", "4c", 0.2343, 0.25, 0.4956], ["Zn", "4c", 0.4083, 0.25, 0.9117], ["S", "4c", 0.0701, 0.25, 0.7434], ["S", "4c", 0.4098, 0.25, 0.2751], ["S", "8d", 0.1681, 0.5132, 0.2443]], "relaxed_in": "r²SCAN", "starting_structure": "a calculated one from the Materials Project"}, "values": {"mean_charges_e": {"Er": 2.01, "Zn": 0.95, "S": -1.25}, "mean_basin_volumes_Å3": {"Er": 14.9, "Zn": 13.3, "S": 30.0}}, "ground_state": {"method": "r²SCAN", "program": "our DFT code", "energy_above_hull_meV_per_atom": 13, "magnetic_order_without_4f_moments": "none"}, "notes_on_the_results": {"notes": ["The remaining notes are on the crystal's structure and ground state.", "Learned potentials relaxed some other structures of this formula and put them higher, and DFT didn't calculate them, so one may still be lower."]}, "run_times": {"this_property": ["Our DFT code, r²SCAN single point with Bader charges (28 atoms, 72 k-points): 23 s on 16 vCPUs (AMD EPYC)."]}}